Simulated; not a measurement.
{"formula": "Ti6GeC3", "space_group": "P2_1/m", "property": "plasma frequency and Fermi velocity", "method": {"name": "r²SCAN", "program": "The DFT code and BoltzTraP2 26.3.1", "known_error": "In our tests on 28 metals, its plasma frequencies missed the measured ones by 13% in the median and were mostly too high, most of all in the magnets Fe and FeSn, at 1.7 and 2.6 times the measured."}, "notes": ["BoltzTraP2 interpolated the bands from 1550 irreducible k-points. The sums over the Fermi surface are at 300 K, without spin–orbit coupling. The plasma frequency is Drude's, unscreened. All electrons are taken to have one mean free path λ, which isn't calculated. Correlations that make electrons heavier are left out."], "structure": {"cell": {"a": 8.829, "b": 3.075, "c": 9.876, "beta": 103.1}, "sites": [["Ti", "2e", 0.0226, 0.25, 0.1258], ["Ti", "2e", 0.178, 0.25, 0.7454], ["Ti", "2e", 0.3023, 0.25, 0.2936], ["Ti", "2e", 0.4205, 0.25, 0.5858], ["Ti", "2e", 0.7005, 0.25, 0.973], ["Ti", "2e", 0.8829, 0.25, 0.5397], ["Ge", "2e", 0.5522, 0.25, 0.1835], ["C", "2e", 0.1365, 0.25, 0.9492], ["C", "2e", 0.6524, 0.25, 0.5633], ["C", "2e", 0.9832, 0.25, 0.3459]], "relaxed_in": "r²SCAN", "starting_structure": "a calculated one from the Alexandria database"}, "values": {"plasma_frequency_eV": 2.12, "rms_fermi_velocity_1e5_m_per_s": 1.98, "resistivity_times_mean_free_path_1e-16_ohm_m2": 24.2, "lowest_plasma_frequency_eV": 1.49, "highest_plasma_frequency_eV": 2.76, "resistivity_times_mean_free_path_along_best_axis_1e-16_ohm_m2": 15.7, "resistivity_times_mean_free_path_along_worst_axis_1e-16_ohm_m2": 42.4}, "ground_state": {"method": "r²SCAN", "program": "dft", "energy_above_hull_meV_per_atom": 108, "magnetic_order": "none"}, "notes_on_the_results": {"notes": ["The plasma frequency is 2.76 eV along b, 1.91 along c and 1.49 normal to the bc plane, with a root mean square of 2.12. On their own k-mesh, these sums have 0.58 states per eV and atom at the Fermi level.", "The resistivity times λ is 15.7 × 10⁻¹⁶ Ω m² along b, 27.4 at 3° from c and 42.4 at 3° from the normal to the bc plane, with a harmonic mean of 24.2."]}, "run_times": {"this_property": ["r²SCAN single point with band energies, 8 runs (20 atoms, 160 k-points): from 17 s (bands at 88 k-points) to 81 s (bands at 775 k-points) on 16 vCPUs, summing to 6.2 min.", "BoltzTraP2, band interpolation and Boltzmann transport, 4 runs (20 atoms, 9 bands): from 2 s (88 irreducible k-points) to 9 s (1,550 irreducible k-points) on 4 vCPUs (AMD EPYC), summing to 16 s.", "Together these used 1.7 vCPU-hours."]}}